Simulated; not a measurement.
{"formula": "Ca2Pd4Ga3Si", "space_group": "P-4m2", "property": "electric field gradients and quadrupole couplings", "method": {"name": "r²SCAN", "program": "our DFT code", "known_error": "In our tests on 74 crystals, 83 quadrupole couplings of various elements lay typically 10% from the measured ones, and within 25% four times in five, though small ones can be far off."}, "notes": ["The gradients are for atoms at rest. Vzz is the tensor's principal value of largest size. A coupling is the size of eQVzz/h, for the isotope's tabulated quadrupole moment Q (Stone, IAEA, INDC(NDS)-0833, 2021). A site's number counts its element's sites in the structure's order."], "caution": "Some of these results are doubtful; see the notes after them.", "values": {"sites": {"Ca": {"Vzz_1e21_V_per_m2": 0.78, "asymmetry": 0.32, "isotope": "43Ca", "quadrupole_coupling_size_MHz": 0.771, "highest_NQR_line_MHz": 0.163}, "Pd1": {"Vzz_1e21_V_per_m2": 3.52, "asymmetry": 0.0, "isotope": "105Pd", "quadrupole_coupling_size_MHz": 56.1, "highest_NQR_line_MHz": 16.8}, "Pd2": {"Vzz_1e21_V_per_m2": 3.87, "asymmetry": 0.0, "isotope": "105Pd", "quadrupole_coupling_size_MHz": 61.8, "highest_NQR_line_MHz": 18.5}, "Pd3": {"Vzz_1e21_V_per_m2": 4.01, "asymmetry": 0.37, "isotope": "105Pd", "quadrupole_coupling_size_MHz": 64.0, "highest_NQR_line_MHz": 18.7}, "Ga1": {"Vzz_1e21_V_per_m2": -2.96, "asymmetry": 0.0, "Vzz_axis": "along c", "isotope": "69Ga", "quadrupole_coupling_size_MHz": 12.2, "highest_NQR_line_MHz": 6.12}, "Ga2": {"Vzz_1e21_V_per_m2": -4.26, "asymmetry": 0.11, "Vzz_axis": "along c (towards a neighbouring Pd)", "isotope": "69Ga", "quadrupole_coupling_size_MHz": 17.6, "highest_NQR_line_MHz": 8.83}, "Si": {"Vzz_1e21_V_per_m2": -2.44, "asymmetry": 0.0}}}, "structure": {"cell": {"a": 4.221, "c": 10.353}, "sites": [["Ca", "2g", 0, 0.5, 0.2561], ["Pd", "1a", 0, 0, 0], ["Pd", "1b", 0.5, 0.5, 0], ["Pd", "2g", 0, 0.5, 0.6268], ["Ga", "1c", 0.5, 0.5, 0.5], ["Ga", "2g", 0, 0.5, 0.8681], ["Si", "1d", 0, 0, 0.5]], "relaxed_in": "r²SCAN", "starting_structure": "a calculated one from the Alexandria database"}, "ground_state": {"method": "r²SCAN", "program": "our DFT code", "energy_above_hull_meV_per_atom": 41, "magnetic_order": "none"}, "notes_on_the_results": {"notes": ["By Löwdin's projections, Ga1's p orbital along the axis of Vzz holds 0.86 electrons, and the two across it 0.71 each on average; Ga2's p orbital along the axis of Vzz holds 0.82 electrons, and the two across it 0.75 each on average. These counts move charge from anions to cations, so they compare only between sites with like neighbours, and to about 0.03 electron. In our tests an imbalance of under 0.2 electron followed the gradient poorly.", "The gradient at Pd1, Pd2 and Pd3 is what is left of large parts that cancel. In our repeats of gradients over 0.3 × 10²¹ V/m² that passed our other checks, our DFT code's and VASP's sizes differed by over a quarter at 3 of 36 sites of Pd and 12 of 55 of Pt.", "At Ca, Pd1, Pd2, Pd3 and Si, a coarser mesh of k-points may change the gradient by up to a quarter, or by 0.04 × 10²¹ V/m² where it is small."]}, "run_times": {"this_property": ["Our DFT code, r²SCAN single point with electric field gradients (10 atoms, 2,250 k-points): 32 s on 16 vCPUs (AMD EPYC).", "Our DFT code, r²SCAN single point with electric field gradients (10 atoms, 968 k-points): 46 s on 4 vCPUs (AMD EPYC).", "Our DFT code, r²SCAN single point (10 atoms, 486 k-points): 48 s on 4 vCPUs (AMD EPYC).", "Together these used 15 vCPU-minutes."]}}